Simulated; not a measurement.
{"formula": "Mg2AuAl", "space_group": "P6_3/mmc", "property": "surface energy and work function", "of": {"face": "(1 0 -1 0)", "termination": "half a plane of Al, with Mg2Au at 1.29 Å beneath it as cut"}, "method": {"name": "r²SCAN on a slab", "program": "dft", "known_error": "In our r²SCAN tests, work functions were 0.2 eV too low on average and up to 0.7 (37 faces of 16 crystals), and five elements' mean surface energies within 21% of measurement; compounds' are untested."}, "notes": ["The surface stress is rough: in our test on one face of a metal, it went from 0.8 to 1.9 N/m with the mesh and the thickness.", "The cut leaves half of one plane on each side, and a face that ends in a whole plane can have very different values.", "The cut breaks 20.9 Mg–Al (2.96 Å), 10.5 Mg–Au (2.96 Å), 5.2 Au–Al (2.59 Å) and 5.2 Mg–Mg (2.94 Å) bonds per nm², for the two new faces together.", "The slab is bare and stoichiometric. A learned potential (PET-OMat) chose its cut and starting positions, from which r²SCAN relaxed it. A reconstruction may have been missed, and no other thickness was tried.", "The values leave out spin–orbit coupling."], "caution": "Some of these results are doubtful; see the notes after them.", "values": {"surface_energy_J_per_m2": 1.09, "work_function_eV": 3.78, "tensile_surface_stress_averaged_over_directions_N_per_m": 1.7, "outer_atoms_move_out_from_slab_middle_A": {"Al": -0.17}}, "structure": {"cell": {"a": 4.483, "c": 8.525}, "sites": [["Mg", "4f", "1/3", "2/3", 0.5813], ["Au", "2c", "1/3", "2/3", 0.25], ["Al", "2b", 0, 0, 0.25]], "relaxed_in": "r²SCAN", "starting_structure": "a calculated one from the Alexandria database", "slab": {"atoms": 24, "thickness_A": 11.6, "surface_cell": {"a": 4.48, "b": 8.53, "gamma": 90.0}}}, "ground_state": {"method": "r²SCAN", "program": "dft", "energy_above_hull_meV_per_atom": 8, "magnetic_order": "none"}, "notes_on_the_results": {"notes": ["The final run, on a finer mesh than the relaxation's, leaves forces of up to 0.09 eV/Å, so the moves are rough.", "Another cut of this face gives 1.19 J/m², as the mean of its two sides."]}, "run_times": {"this_property": ["The learned potential PET-OMat, first guess at the structure, which DFT may not use (8 atoms): 9 s on 4 vCPUs (AMD EPYC).", "The learned potential PET-OMat, screening and relaxations of candidate slabs, 3 runs (at most 112 atoms): from 40 s (1 face) to 3.9 min (13 faces) on 16 vCPUs, summing to 6.1 min.", "r²SCAN relaxation in a fixed cell, 4 runs (cell with vacuum): from 8 s (16 atoms, 81 k-points, 5 steps) to 56 s (48 atoms, 25 k-points, 6 steps) on 16 vCPUs (AMD EPYC), summing to 1.9 min.", "r²SCAN single point, 5 runs: from 6 s (16 atoms, 169 k-points, cell with vacuum) to 43 s (48 atoms, 49 k-points, cell with vacuum) on 16 vCPUs (AMD EPYC), summing to 2.1 min.", "r²SCAN single point, 3 runs (8 atoms): from 18 s (1,352 k-points) to 59 s (1,547 k-points) on 4 vCPUs (AMD EPYC), summing to 2.2 min.", "Together these used 2.8 vCPU-hours.", "These runs were for 4 cuts of its faces together."]}}